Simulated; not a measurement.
{"formula": "NbRuB3", "space_group": "Cmcm", "property": "orbital make-up of the electronic states", "method": {"name": "r²SCAN, with Löwdin's projections of the states", "program": "our DFT code", "known_error": "In our tests on 61 crystals, our DFT code and VASP agreed within 0.05 eV on a centre and 1 point on a share nine times in ten, but another choice of orbitals often changes a share by 10 to 60% of itself, and typically moves a centre by 0.1 eV, or by 0.3 for an early metal's d and 0.7 for a metal's p."}, "notes": ["Our DFT code projects the states on free atoms' orbitals, made orthogonal by Löwdin's method, and our own script averages over energy, so counts and shares are approximate.", "A shell's centre is the mean energy of the middle 80% of its filled states, over all its element's atoms, and its marks are the means around their 10% and 90% points. Its count includes its share of the bonds, so a formally empty shell has one too.", "Energies are from the Fermi level, and states are counted down to −12 eV, or −17 for Nb 4d and B 2p. A shell may have gaps between its marks, so its centre is a mean and needn't be a level. Weight in a distant band can pull a mark far out, and the centre too.", "Densities of states are of both spins, and are converged to about 5%, except beside narrow peaks and in dips. Those at the Fermi level are averaged over about 0.1 eV, so beside a steep edge they take in its tail.", "The rest of the states lies in shells that aren't named, such as most elements' outer s, or in no orbital, as between the atoms. Most metals' empty p shells aren't projected on, so their neighbours' counts and shares take in part of that weight."], "caution": "The crystal's structure or ground state is in some doubt; see the notes after the results.", "structure": {"cell": {"a": 3.343, "b": 18.376, "c": 3.068}, "sites": [["Nb", "4c", 0, 0.0736, 0.25], ["Ru", "4c", 0, 0.7993, 0.25], ["B", "4c", 0, 0.375, 0.25], ["B", "4c", 0, 0.4752, 0.25], ["B", "4c", 0, 0.6786, 0.25]], "relaxed_in": "r²SCAN", "starting_structure": "a calculated one from the Alexandria database"}, "values": {"filled_shells": {"Nb 4d": {"electrons_per_atom": 4.1, "centre_eV": -4.37, "lower_mark_eV": -9.7, "upper_mark_eV": -0.9}, "Ru 4d": {"electrons_per_atom": 7.1, "centre_eV": -3.45, "lower_mark_eV": -6.8, "upper_mark_eV": -0.7}, "B 2p": {"electrons_per_atom": 2.5, "centre_eV": -5.79, "lower_mark_eV": -10.2, "upper_mark_eV": -2.6}}, "states_at_the_fermi_level_per_eV_per_atom": 0.36, "mean_states_per_eV_per_atom_in_ranges_from_the_fermi_level": {"−1.5 to 0 eV": 0.39, "−0.3 to 0 eV": 0.37, "0 to 0.3 eV": 0.3, "0 to 1.5 eV": 0.34}, "shares_at_the_fermi_level_percent": {"Ru 4d": 53, "Nb 4d": 33, "B 2p": 11, "the rest": 3}, "states_at_the_fermi_level_per_eV_per_atom_of_its_element": {"Nb 4d": 0.6, "Ru 4d": 0.96, "B 2p": 0.069}}, "ground_state": {"method": "r²SCAN", "program": "our DFT code", "energy_above_hull_meV_per_atom": 0, "magnetic_order": "antiferromagnetic", "kind_of_order_is_decided_in_this_method": false}, "notes_on_the_results": {"notes": ["Within 1.5 eV of the Fermi level the density of states, per eV and atom and averaged over about 0.1 eV, is highest (0.58) at −1.30 eV. It stays above half of that from −1.98 to −0.83 eV, which reaches beyond those 1.5 eV. Within 1.5 eV of the Fermi level it is lowest (0.28) at −0.55 eV.", "The remaining notes are on the crystal's structure and ground state.", "The magnetic order is undecided, since the lowest states are too close to rank with confidence. Only some starts reach its moments, and DFT often gives such a metal moments that the real one lacks, so this one's may not be real."]}, "run_times": {"this_property": ["Our DFT code, r²SCAN single point with density of states (20 atoms, 396 k-points, 1,680-point k-mesh for the density of states, spin-polarised): 2.0 min on 16 vCPUs (AMD EPYC)."]}}